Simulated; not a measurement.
{"reaction": "[Ce(H₂O)₉]⁴⁺ + SO₄²⁻ ⇌ [Ce(SO₄)(H₂O)₇]²⁺ + 2 H₂O", "what": "Binding of SO₄²⁻, to give Ce(IV) with 1 × sulfate, at a net charge of +2", "ligand": {"name": "sulfate", "as_a_neutral_molecule": "H₂SO₄", "SMILES_without_its_movable_protons,_and_with_its_donors_numbered": "[O-:1]S([O-:2])(=[O:3])=[O:4]"}, "about": "An equilibrium in water at 25 °C and infinite dilution, of the sort that decides what wet etches, cleans and polishes dissolve and keep in solution. A complex here has one central atom, and is given in its lowest form found, with whatever number of bound waters that has. Ions and ligands are crossed to fill series, so many of these species would really precipitate, polymerise or react further, or form too slowly to be seen, and none of that is considered.", "series": ["Binding of SO₄²⁻, to give M(IV) with 1 × sulfate, at a net charge of +2", "Binding of L, with a charge of −2, to give Ce(IV) with 1 × L, at a net charge of +2", "Binding of SO₄²⁻, to give Ce(IV) with n × sulfate, at a net charge of +4 − 2n"], "method": {"solvent": "There are two models of the water, both inside a continuum. The fuller one gives each solute 12 explicit outer waters, beyond any that are bound to its centre. The other has no outer waters. The continuum has no hydrogen bonds, and hydrates small or highly charged ions too weakly, so without outer waters a reaction that neutralises charge is often too favourable by many powers of ten.", "structures": "The learned potential OrbMol-v2, with a cheap continuum and corrections from DFT, searched the number of bound waters, the donors, the protons' places, the shape and the conformation. The lowest forms were then relaxed in B3LYP-D4 by PySCF, in C-PCM water with SMD's radii, with def2-SVP on H to F, def2-TZVP on heavier atoms (less the main groups' f functions), and diffuse functions on N, chalcogens and halogens. They were ranked by their free energy in ωB97M-V, the main method, less 8 kJ/mol for each bound water, which is our estimate of its gain from outer waters. The lowest was given outer waters, as were any close second and any likely form with one or two more bound waters, which may last only among outer ones. The lowest of those was then taken, by that method and the potential's vibrations, or by DFT's own where those were in doubt. It's used in every method. The model with no outer waters uses the form from which that cluster was begun, which needn't be its own lowest. Except under its clusters, a species is described below as it is with no outer waters.", "outer_waters": "The learned potential searched about 250 arrangements of the outer waters on that form, and B3LYP-D4 relaxed the whole of the likeliest cluster in which the solute keeps its protons and ligands. Its vibrations are from one-sided differences of DFT's forces, less the potential's estimate of their anharmonic error. A solute X has the chemical potential of X(H₂O)₁₂, less that of (H₂O)₁₂ at a twelfth of the liquid's concentration. One minimum so stands for the liquid's many arrangements. Bound waters may come off as it relaxes, which leaves more than 12 outer ones, and those further ones are subtracted at water's own chemical potential. The solute's conformation isn't searched again among the waters, so it may keep an inner hydrogen bond that they would really open. A free ligand, or an ion with only water's ligands, usually has the mean of two or three independent searches. Any CCSD(T) value with outer waters is ωB97M-V's, plus what CCSD(T) changes in the reaction without them, in which each proton is for this counted as H₃O⁺ less H₂O. There is none if a species has another form among the waters.", "free_energies": "All methods share the terms for nuclear motion: a rigid rotor with B3LYP-D4's unscaled harmonic vibrations, from differences of its forces, with Grimme's free-rotor entropy for modes under about 100 cm⁻¹. Small imaginary wavenumbers, which waters' nearly free turns often give, count as real. The terms include the spin's multiplicity and the symmetry number, which for a complex and its clusters is that of its donors on the nearest ideal polyhedron, halved if it's chiral and its ligand isn't. A linear complex has the whole molecule's, if that is larger. Other forms, conformers and orbital degeneracy aren't counted. Solutes are at 1 mol/L, and water is the pure liquid.", "stand_ins": "So it searched again, with a closed-shell element standing in for the centre, for the outer waters of [Ce(H₂O)₉]⁴⁺, and for the forms and outer waters of [Ce(SO₄)(H₂O)₇]²⁺. DFT relaxed both results with the real element, and the second was taken if it was clearly lower or a new form.", "energies": "Final energies are single points by PySCF, in the def2-TZVPD basis with density fitting, in SMD's continuum of water at 25 °C, with SMD18's radii for Br and I and at least 2 Å for each metal. Elements past Kr have def2's scalar-relativistic core potentials, and there is no other relativity, no spin–orbit coupling and no counterpoise correction. The second continuum is C-PCM, with 1.2 times the van der Waals radii (1.32 Å for H, and at least 2.4 Å for metals) and no surface tensions. The values in a vacuum are on the same structures. There most ions with two or more negative charges don't bind their last electrons, which only the basis holds in. Ce has def2-TZVP, with no diffuse functions.", "water": "With outer waters, a water molecule's chemical potential is the step from (H₂O)₁₂ to (H₂O)₁₃, by the means of about 16 searches of each. Without them, it's that of one molecule in the continuum, at 55.34 mol/L.", "properties": "Charges, spins and Wiberg's bond orders are of ωB97M-V's orbitals in SMD, in intrinsic atomic orbitals that are built on the free atoms' Hartree–Fock orbitals. The frontier levels are that calculation's too, where the lowest empty one is often a diffuse state, and the dipole is about the centre of mass.", "tests": "Of 464 species that were searched again with twice the starts, 13 came out over 14 kJ/mol lower with outer waters, which is 2.5 powers of ten in a constant, and 13 as much higher. The largest fall was 25 kJ/mol. Of 925 searches of outer waters on ions that had several, 1 ended over 25 kJ/mol above their middle one, or the lower of two. Such a stray is left out, but wouldn't be noticed in a complex with a ligand, which nearly always has only one. In 189 reactions with no outer waters, ωB97M-V/def2-QZVPPD was 2.9 kJ/mol from the main method on average (4.2% of their free energies' mean size). In 189 reactions with no outer waters, ωB97M-V by Psi4 was 0.9 kJ/mol from the main method on average (1.3% of their free energies' mean size).", "runs": "The runs below include those on rival forms, whose warnings needn't apply to the forms that are used."}, "results": [{"model": "with 12 outer waters", "equation": "[Ce(H₂O)₉]⁴⁺ + SO₄²⁻ ⇌ [Ce(SO₄)(H₂O)₇]²⁺ + 2 H₂O", "known_error": "Against 553 binding constants that were measured, or follow from measured constants, ωB97M-V's values with 12 outer waters were 2.5 powers of ten off on average (50% of their mean size), with a mean error of +1.8. The other methods' average misses were: PBE0-D3(BJ) 3.3, r²SCAN-D4 2.9, CCSD(T) 2.5 (on 131). Between like-charged cases that differ only in the ion or the ligand, the 2741 changes were off by 67% of their measured mean size, and 92% of the 1754 of a power of ten or more had the right sign. Within one oxidation state, the 2708 changes were off by 67% of their measured mean size, and 92% of the 1736 of a power of ten or more had the right sign. The check of ωB97M-V, whose marks were 2 powers of ten, 50% and 85%, was missed. For the 270 with a ligand that we class, like this one, as binding by one donor, the mean error was +0.3, with a standard deviation of 1.9. For the 24 with this ligand, the mean error was +0.9, with a standard deviation of 1.7. Too few have this case's charges or this ion to give an error for those.", "scatter": "Independent searches of one solute's outer waters scatter by about 6 kJ/mol, which here is a standard deviation of about 1.4 in the value.", "log₁₀ K of binding": {"ωB97M-V": 5.7, "PBE0-D3(BJ)": 9.9, "r²SCAN-D4": 8.8}, "agreement": "The 3 methods agree in sign, and span 4.2, or 74% of ωB97M-V's value. They share the structures and the model of the water, whose errors aren't in that spread."}, {"model": "with no outer waters", "equation": "[Ce(H₂O)₉]⁴⁺ + SO₄²⁻ ⇌ [Ce(SO₄)(H₂O)₇]²⁺ + 2 H₂O", "known_error": "Against 553 binding constants that were measured, or follow from measured constants, ωB97M-V's values with no outer waters were 9.3 powers of ten off on average (185% of their mean size), with a mean error of +9.3. The other methods' average misses were: PBE0-D3(BJ) 10.0, r²SCAN-D4 10.1, LC-ωPBE-D3(BJ) 10.4, CCSD(T) 9.1 (on 188). Between like-charged cases that differ only in the ion or the ligand, the 2741 changes were off by 121% of their measured mean size, and 93% of the 1754 of a power of ten or more had the right sign. Within one oxidation state, the 2708 changes were off by 120% of their measured mean size, and 93% of the 1736 of a power of ten or more had the right sign. The check of ωB97M-V, whose marks were 2 powers of ten, 50% and 85%, was missed. For the 270 with a ligand that we class, like this one, as binding by one donor, the mean error was +6.9, with a standard deviation of 5.1. For the 24 with this ligand, the mean error was +8.6, with a standard deviation of 3.5. Too few have this case's charges or this ion to give an error for those.", "log₁₀ K of binding": {"ωB97M-V": 21.2, "PBE0-D3(BJ)": 22.8, "r²SCAN-D4": 23.9, "LC-ωPBE-D3(BJ)": 22.2}, "agreement": "The 4 methods agree in sign, and span 2.7, or 13% of ωB97M-V's value. They share the structures and the model of the water, whose errors aren't in that spread.", "in_another_continuum": {"ωB97M-V in C-PCM": 37.5}}], "free_energy's_parts_kJ_per_mol": {"ωB97M-V energy in a vacuum": -3015.5, "ωB97M-V SMD solvation": 2910.1, "B3LYP-D4 nuclear motion, with spin and symmetry": -15.8, "total with no outer waters": -121.2, "ωB97M-V change to the model with outer waters": 88.4, "total with 12 outer waters": -32.8}, "species": [{"species": "[Ce(H₂O)₉]⁴⁺", "spin": "singlet", "coordination_number": 9, "shape": "tricapped trigonal prismatic", "bonds_to_the_centre": [{"donor": "H₂O", "B3LYP-D4_lengths_Å": [2.429, 2.435, 2.435, 2.436, 2.44, 2.449, 2.452, 2.456, 2.459], "ωB97M-V_bond_orders": [0.47, 0.47, 0.47, 0.47, 0.46, 0.46, 0.44, 0.44, 0.44]}], "ωB97M-V_charges_e": {"Ce": 1.57, "H₂O, on average": 0.27}, "most_positive_proton": {"on": "O", "ωB97M-V_charge_e": 0.445, "B3LYP-D4_bond_length_Å": 0.973}, "ωB97M-V_levels_eV": {"highest filled": -12.824, "lowest empty": -3.709}, "ωB97M-V_dipole_D": 1.84, "ωB97M-V_SMD_solvation_energy_kJ_per_mol": -3161.9, "B3LYP-D4_zero_point_energy_kJ_per_mol": 577.0, "symmetry_number": 6, "searched": {"relaxations by the learned potential": 264, "constitutions ranked by DFT": 10, "forms that DFT began to relax": 6}, "other_forms": [{"form": "[Ce(H₂O)₈]⁴⁺", "spin": "singlet", "shape": "square antiprismatic", "donors": {"H₂O": 8}, "free_energy_above_it_with_no_outer_waters_kJ_per_mol": {"ωB97M-V": 5.7, "PBE0-D3(BJ)": -0.1, "r²SCAN-D4": 8.8, "LC-ωPBE-D3(BJ)": -2.1}}], "forms_compared_with_outer_waters": {"about": "Each is from its own search, and as DFT left it. Their free energies are by ωB97M-V and the learned potential's vibrations, and are unsure by about 10 kJ/mol. ", "forms": [{"form": "[Ce(H₂O)₉]⁴⁺", "spin": "singlet", "shape": "tricapped trigonal prismatic", "donors": {"H₂O": 9}, "free_energy_kJ_per_mol": 0}, {"form": "[Ce(H₂O)₈]⁴⁺", "spin": "singlet", "shape": "square antiprismatic", "donors": {"H₂O": 8}, "free_energy_kJ_per_mol": 7}]}, "its_clusters_with_outer_waters": [{"hydrogen_bonds_given_to_the_outer_waters": 18, "hydrogen_bonds_taken_from_them": 1, "ωB97M-V_charge_on_them_e": 1.22, "B3LYP-D4_bonds_to_the_centre_Å": {"H₂O": [2.387, 2.39, 2.406, 2.432, 2.459, 2.478, 2.481, 2.488, 2.496]}, "ωB97M-V_chemical_potential_less_that_with_no_outer_waters_kJ_per_mol": -79.1}, {"hydrogen_bonds_given_to_the_outer_waters": 18, "hydrogen_bonds_taken_from_them": 1, "ωB97M-V_charge_on_them_e": 1.19, "B3LYP-D4_bonds_to_the_centre_Å": {"H₂O": [2.365, 2.428, 2.446, 2.448, 2.453, 2.468, 2.47, 2.48, 2.505]}, "ωB97M-V_chemical_potential_less_that_with_no_outer_waters_kJ_per_mol": -78.7}]}, {"species": "SO₄²⁻", "spin": "singlet", "ωB97M-V_most_negative_donor's_charge_e": -1.14, "ωB97M-V_levels_eV": {"highest filled": -9.054, "lowest empty": 1.174}, "ωB97M-V_dipole_D": 0.01, "ωB97M-V_SMD_solvation_energy_kJ_per_mol": -984.4, "B3LYP-D4_zero_point_energy_kJ_per_mol": 39.5, "symmetry_number": 12, "searched": {"relaxations by the learned potential": 176, "constitutions ranked by DFT": 1, "forms that DFT began to relax": 1}, "its_clusters_with_outer_waters": [{"hydrogen_bonds_given_to_the_outer_waters": 0, "hydrogen_bonds_taken_from_them": 10, "ωB97M-V_charge_on_them_e": -0.57, "ωB97M-V_chemical_potential_less_that_with_no_outer_waters_kJ_per_mol": -30.4}, {"hydrogen_bonds_given_to_the_outer_waters": 0, "hydrogen_bonds_taken_from_them": 9, "ωB97M-V_charge_on_them_e": -0.55, "ωB97M-V_chemical_potential_less_that_with_no_outer_waters_kJ_per_mol": -24.2}, {"hydrogen_bonds_given_to_the_outer_waters": 0, "hydrogen_bonds_taken_from_them": 10, "ωB97M-V_charge_on_them_e": -0.57, "ωB97M-V_chemical_potential_less_that_with_no_outer_waters_kJ_per_mol": -30.1}]}, {"species": "[Ce(SO₄)(H₂O)₇]²⁺", "spin": "singlet", "coordination_number": 9, "shape": "tricapped trigonal prismatic", "bonds_to_the_centre": [{"donor": "sulfuryl O of SO₄", "B3LYP-D4_lengths_Å": [2.323, 2.353], "ωB97M-V_bond_orders": [0.7, 0.65]}, {"donor": "H₂O", "B3LYP-D4_lengths_Å": [2.462, 2.463, 2.463, 2.476, 2.488, 2.497, 2.499], "ωB97M-V_bond_orders": [0.42, 0.42, 0.42, 0.41, 0.41, 0.39, 0.39]}], "ωB97M-V_charges_e": {"Ce": 1.45, "SO₄": -1.1, "H₂O, on average": 0.24}, "most_positive_proton": {"on": "O", "ωB97M-V_charge_e": 0.441, "B3LYP-D4_bond_length_Å": 0.972}, "ωB97M-V_levels_eV": {"highest filled": -10.841, "lowest empty": -2.971}, "ωB97M-V_dipole_D": 32.45, "ωB97M-V_SMD_solvation_energy_kJ_per_mol": -1174.5, "B3LYP-D4_zero_point_energy_kJ_per_mol": 494.8, "symmetry_number": 0.5, "searched": {"relaxations by the learned potential": 880, "constitutions ranked by DFT": 81, "forms that DFT began to relax": 23}, "other_forms": [{"form": "[Ce(SO₄)(H₂O)₇]²⁺", "spin": "singlet", "shape": "square antiprismatic", "donors": {"sulfuryl O of SO₄": 1, "H₂O": 7}, "free_energy_above_it_with_no_outer_waters_kJ_per_mol": {"ωB97M-V": 3.5, "PBE0-D3(BJ)": -6.5, "r²SCAN-D4": 1.2, "LC-ωPBE-D3(BJ)": -2.9}}, {"form": "[Ce(SO₄)(H₂O)₆]²⁺", "spin": "singlet", "shape": "dodecahedral", "donors": {"sulfuryl O of SO₄": 2, "H₂O": 6}, "free_energy_above_it_with_no_outer_waters_kJ_per_mol": {"ωB97M-V": 8.6, "PBE0-D3(BJ)": 1.6, "r²SCAN-D4": 11.0, "LC-ωPBE-D3(BJ)": 0.1}}], "B3LYP-D4_harmonic_wavenumbers_cm⁻¹": "39 62 73 84 95 108 109 114 124 132 136 142 146 157 173 181 185 191 203 214 218 222 227 236 251 251 257 267 272 292 307 312 337 359 378 392 396 432 473 490 507 521 527 547 553 588 592 624 657 703 876 917 1124 1236 1541 1553 1557 1560 1570 1580 1602 3619 3733 3734 3736 3737 3739 3743 3792 3817 3817 3818 3819 3821 3826", "B3LYP-D4_atoms_Å": "Ce 0.000 0.000 0.000; O 1.385 -0.479 1.840; S 2.749 -0.498 1.156; O 2.311 -0.016 -0.232; O 3.669 0.429 1.769; O 3.227 -1.870 1.062; O -1.293 -0.311 2.073; O -2.091 -1.318 -0.369; O 0.547 -2.427 0.056; O 0.428 2.084 1.267; O 0.694 1.862 -1.512; O 0.078 -0.749 -2.343; O -1.959 1.442 -0.388; H -1.827 2.360 -0.677; H 0.189 2.053 2.209; H 0.301 -2.968 -0.711; H 0.096 2.090 -2.243; H -0.246 -1.632 -2.586; H -2.163 -1.771 -1.225; H -0.838 -0.062 2.895; H -2.260 -1.997 0.306; H 1.466 -2.670 0.288; H 1.579 1.772 -1.904; H -2.671 1.074 -0.937; H -2.163 0.122 2.101; H -0.214 -0.146 -3.047; H 0.030 2.895 0.910", "forms_compared_with_outer_waters": {"about": "Each is from its own search, and as DFT left it. Their free energies are by ωB97M-V and B3LYP-D4's vibrations, since the learned potential's were in doubt here.", "forms": [{"form": "[Ce(SO₄)(H₂O)₇]²⁺", "spin": "singlet", "shape": "tricapped trigonal prismatic", "donors": {"sulfuryl O of SO₄": 2, "H₂O": 7}, "free_energy_kJ_per_mol": 0}, {"form": "[Ce(SO₄)(H₂O)₇]²⁺", "spin": "singlet", "shape": "square antiprismatic", "donors": {"sulfuryl O of SO₄": 1, "H₂O": 7}, "free_energy_kJ_per_mol": 5}]}, "its_clusters_with_outer_waters": [{"hydrogen_bonds_given_to_the_outer_waters": 12, "hydrogen_bonds_taken_from_them": 5, "ωB97M-V_charge_on_them_e": 0.68, "B3LYP-D4_bonds_to_the_centre_Å": {"sulfuryl O of SO₄": [2.396, 2.397], "H₂O": [2.384, 2.435, 2.457, 2.475, 2.484, 2.499, 2.546]}, "ωB97M-V_chemical_potential_less_that_with_no_outer_waters_kJ_per_mol": -36.8}], "the_first_cluster's_B3LYP-D4_atoms_Å": "Ce 0.000 0.000 0.000; O 1.716 -0.034 1.673; S 2.961 -0.227 0.812; O 2.324 -0.129 -0.571; O 3.926 0.829 1.024; O 3.481 -1.574 1.019; O -0.996 0.448 2.232; O -1.953 -1.317 0.368; O 0.734 -2.376 0.548; O 0.672 2.298 0.551; O 0.246 1.458 -1.985; O -0.228 -1.273 -2.063; O -2.061 1.289 -0.577; H -1.868 2.255 -0.667; H 0.679 2.473 1.524; H 0.507 -3.029 -0.166; H -0.349 1.262 -2.725; H -0.296 -2.257 -1.958; H -2.618 -1.593 -0.317; H -0.555 1.211 2.696; H -1.861 -2.075 1.006; H 1.684 -2.490 0.744; H 1.165 1.515 -2.366; H -2.742 1.212 0.136; H -1.948 0.690 2.126; H -1.037 -0.968 -2.542; H 0.070 2.966 0.148; O 2.056 1.443 5.068; H 1.795 1.592 5.989; H 1.896 0.478 4.900; O -2.613 -4.531 -0.390; H -3.094 -3.774 -0.785; H -2.421 -4.249 0.525; O 1.617 -1.131 4.263; H 1.671 -0.841 3.329; H 0.670 -1.362 4.377; O -0.219 -3.888 -1.442; H -1.087 -4.245 -1.109; H 0.223 -4.598 -1.929; O -3.606 1.062 1.658; H -4.250 0.341 1.744; H -4.042 1.849 2.023; O 0.386 2.505 3.250; H 1.012 2.179 3.955; H -0.080 3.267 3.624; O -1.159 -1.593 4.123; H -1.175 -0.830 3.499; H -1.778 -1.367 4.833; O -2.566 -0.160 -2.916; H -2.792 0.323 -3.725; H -2.518 0.505 -2.192; O -1.248 3.894 -0.620; H -1.723 4.556 -0.092; H -1.046 4.329 -1.463; O -1.487 -3.373 2.050; H -0.557 -3.312 1.756; H -1.494 -2.878 2.903; O -3.742 -2.146 -1.470; H -3.470 -1.490 -2.156; H -4.656 -1.920 -1.237; O 2.815 1.522 -2.724; H 2.954 0.861 -2.014; H 3.029 1.059 -3.549"}], "run_times": ["a search by a learned potential (OrbMol-v2, with a cheap continuum), with single points by B3LYP-D4 in C-PCM water in PySCF, 3 runs (3 to 31 atoms): 18 to 509 s each on 8 vCPUs (AMD EPYC).", "relaxation of the likeliest forms by B3LYP-D4 in C-PCM water, in PySCF, 5 runs (24 to 31 atoms): 906 to 2,808 s each on 16 vCPUs (AMD EPYC, Intel Xeon).", "a search by a learned potential (OrbMol-v2, with a cheap continuum), with single points and forces by B3LYP-D4 in C-PCM water in PySCF (31 atoms): 611 s on 8 vCPUs (AMD EPYC).", "relaxation of the likeliest forms by B3LYP-D4 in C-PCM water, in PySCF, 2 runs (3 to 5 atoms): 17 to 28 s each on 4 vCPUs (AMD EPYC).", "vibrations by B3LYP-D4 in C-PCM water, in PySCF, 2 runs (3 to 5 atoms): 5 to 33 s each on 4 vCPUs (AMD EPYC).", "def2-TZVPD single points in PySCF, in four functionals in SMD water, and in ωB97M-V also in C-PCM and a vacuum, 3 runs (3 to 25 atoms): 11 to 1,342 s each on 4 vCPUs (AMD EPYC).", "def2-TZVPD single points in PySCF, in four functionals in SMD water, and in ωB97M-V also in C-PCM and a vacuum, 15 runs (24 to 31 atoms): 669 to 1,360 s each on 8 vCPUs (AMD EPYC, Intel Xeon).", "vibrations by B3LYP-D4 in C-PCM water, in PySCF, 3 runs (24 to 28 atoms): 1,240 to 1,737 s each on 16 vCPUs (AMD EPYC, Intel Xeon).", "a search of outer waters by a learned potential (OrbMol-v2, with a cheap continuum), 9 runs (41 to 64 atoms): 677 to 1,985 s each on 32 vCPUs (AMD EPYC, Intel Xeon).", "relaxation with outer waters by B3LYP-D4 in C-PCM water, in PySCF, 11 runs (61 to 64 atoms): 1,048 to 4,468 s each on 32 vCPUs (AMD EPYC, Intel Xeon).", "a search of outer waters by a learned potential (OrbMol-v2, with a cheap continuum), with a closed-shell stand-in for the centre, 6 runs (61 to 64 atoms): 1,114 to 2,277 s each on 32 vCPUs (AMD EPYC, Intel Xeon).", "relaxation with outer waters in PySCF, with no result as it ran out of memory: 476 s on 16 vCPUs (AMD EPYC).", "relaxation with outer waters by B3LYP-D4 in C-PCM water, in PySCF (64 atoms): 1,196 s on 60 vCPUs (AMD EPYC).", "def2-TZVPD single points in PySCF, in three functionals in SMD water, 6 runs (61 to 64 atoms): 1,288 to 2,292 s each on 32 vCPUs (AMD EPYC, Intel Xeon).", "vibrations with outer waters by B3LYP-D4 in C-PCM water, in PySCF, 19 runs (41 to 64 atoms): 1,433 to 8,098 s each on 32 vCPUs (AMD EPYC, Intel Xeon).", "relaxation with outer waters by B3LYP-D4 in C-PCM water, in PySCF, 3 runs (41 atoms): 546 to 850 s each on 16 vCPUs (AMD EPYC, Intel Xeon).", "def2-TZVPD single points in PySCF, in three functionals in SMD water, 3 runs (41 atoms): 486 to 652 s each on 16 vCPUs (AMD EPYC).", "a search by a learned potential (OrbMol-v2, with a cheap continuum), with single points by B3LYP-D4 in C-PCM water in PySCF (30 atoms): 660 s on 16 vCPUs (AMD EPYC).", "a search by a learned potential (OrbMol-v2, with a cheap continuum), with single points and forces by B3LYP-D4 in C-PCM water in PySCF, 2 runs (30 atoms): 1,096 to 1,259 s each on 16 vCPUs (AMD EPYC).", "a search by a learned potential (OrbMol-v2, with a cheap continuum and a closed-shell stand-in for the centre), with single points and forces by B3LYP-D4 in C-PCM water in PySCF (30 atoms): 1,492 s on 16 vCPUs (Intel Xeon).", "vibrations by B3LYP-D4 in C-PCM water, in PySCF, 2 runs (27 atoms): 1,138 to 1,377 s each on 32 vCPUs (Intel Xeon)."]}